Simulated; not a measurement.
{"series": "Adatoms on Ru(0001) with Sb in a quarter of its top layer", "what_changes": "the adatom", "about": "These values are gathered from the members' own records, and the series may have further members that aren't given here. A pair of members is compared in the methods that have both. The methods disagree on it if two put it in opposite orders, each by more than any stated margin, and it's otherwise too close to tell if one is within that margin. Signs are counted likewise. A percentage is null where the mean size is within the margin. Agreement between methods doesn't show that they're right.", "quantities": [{"quantity": "barrier for hopping, in the easiest direction, in eV", "methods_and_checks": ["Plane-wave PAW in the DFT code. Sites and paths were searched on a learned potential that was corrected to each member's first method, and were converged in every semilocal one, while any hybrid's values are single points. A barrier for hopping is the highest saddle on the lowest route that was found from the adatom's lowest site to a copy of it, less that site's energy. On flat faces, mostly of metals, r²SCAN+rVV10's barriers have a median error of 26% against 87 measurements, which misses our mark of 20%. No strained, capped, alloyed or partly covered metal was among them."], "members": [{"member": "Co", "note": "Its own record lists a doubt.", "PBEsol": 0.711, "r²SCAN+rVV10": 0.636, "RPBE": 0.62}, {"member": "Cu", "note": "Its own record lists a doubt.", "PBEsol": 0.58, "r²SCAN+rVV10": 0.571, "RPBE": 0.493}, {"member": "Mo", "note": "Its own record lists a doubt.", "PBEsol": 1.238, "r²SCAN+rVV10": 1.109, "RPBE": 1.077}, {"member": "Ru", "note": "Its own record lists a doubt.", "PBEsol": 0.675, "r²SCAN+rVV10": 0.566, "RPBE": 0.59}], "agreement": {"margin": 0.02, "all methods": {"on_each_member's_sign": {"agree": 4, "disagree": 0}, "on_each_pair's_order": {"agree": 5, "disagree": 0, "too_close_to_tell": 1}}, "r²SCAN+rVV10 against PBEsol": {"on_each_member's_sign": {"agree": 4, "disagree": 0}, "on_each_pair's_order": {"agree": 5, "disagree": 0, "too_close_to_tell": 1}, "mean_difference": -0.0805, "mean_absolute_difference_as_percent_of_the_mean_size": 10.0, "mean_absolute_difference_in_changes_between_members_as_percent_of_their_mean_size": 19.6}, "RPBE against PBEsol": {"on_each_member's_sign": {"agree": 4, "disagree": 0}, "on_each_pair's_order": {"agree": 6, "disagree": 0}, "mean_difference": -0.106, "mean_absolute_difference_as_percent_of_the_mean_size": 13.2, "mean_absolute_difference_in_changes_between_members_as_percent_of_their_mean_size": 11.5}}}, {"quantity": "barrier for exchange with a surface atom, in eV", "methods_and_checks": ["Plane-wave PAW in the DFT code. Sites and paths were searched on a learned potential that was corrected to each member's first method, and were converged in every semilocal one, while any hybrid's values are single points. In an exchange the adatom takes a surface atom's place, and that atom becomes the adatom. On flat faces, mostly of metals, r²SCAN+rVV10's barriers have a median error of 26% against 87 measurements, which misses our mark of 20%. No strained, capped, alloyed or partly covered metal was among them."], "members": [{"member": "Co", "note": "Its own record lists a doubt.", "PBEsol": 0.906, "r²SCAN+rVV10": 0.782, "RPBE": 0.682}, {"member": "Cu", "note": "Its own record lists a doubt.", "PBEsol": 1.05, "r²SCAN+rVV10": 0.908, "RPBE": 0.812}, {"member": "Mo", "note": "Its own record lists a doubt.", "PBEsol": 1.177, "r²SCAN+rVV10": 0.924, "RPBE": 0.904}, {"member": "Ru", "note": "Its own record lists a doubt.", "PBEsol": 0.74}], "agreement": {"margin": 0.02, "all methods": {"on_each_member's_sign": {"agree": 3, "disagree": 0}, "on_each_pair's_order": {"agree": 2, "disagree": 0, "too_close_to_tell": 1}}, "r²SCAN+rVV10 against PBEsol": {"on_each_member's_sign": {"agree": 3, "disagree": 0}, "on_each_pair's_order": {"agree": 2, "disagree": 0, "too_close_to_tell": 1}, "mean_difference": -0.173, "mean_absolute_difference_as_percent_of_the_mean_size": 16.6, "mean_absolute_difference_in_changes_between_members_as_percent_of_their_mean_size": 47.6}, "RPBE against PBEsol": {"on_each_member's_sign": {"agree": 3, "disagree": 0}, "on_each_pair's_order": {"agree": 3, "disagree": 0}, "mean_difference": -0.245, "mean_absolute_difference_as_percent_of_the_mean_size": 23.5, "mean_absolute_difference_in_changes_between_members_as_percent_of_their_mean_size": 18.1}}}, {"quantity": "adsorption energy, in eV", "methods_and_checks": ["Plane-wave PAW in the DFT code. Sites and paths were searched on a learned potential that was corrected to each member's first method, and were converged in every semilocal one, while any hybrid's values are single points. An adsorption energy is from the clean slab and the free atom, and is negative where the atom binds. Against 26 measured adsorption energies of metal atoms, nearly all on metals, r²SCAN+rVV10's median error is 26% (0.53 eV; always guessing the measured median gives 15%), and it binds too strongly in 21. That misses our mark of 10%."], "members": [{"member": "Co", "note": "Its own record lists a doubt.", "PBEsol": -4.295, "r²SCAN+rVV10": -3.466, "RPBE": -3.057}, {"member": "Cu", "note": "Its own record lists a doubt.", "PBEsol": -3.256, "r²SCAN+rVV10": -3.21, "RPBE": -2.439}, {"member": "Mo", "note": "Its own record lists a doubt.", "PBEsol": -5.287, "r²SCAN+rVV10": -4.075, "RPBE": -4.021}, {"member": "Ru", "note": "Its own record lists a doubt.", "PBEsol": -5.529, "r²SCAN+rVV10": -4.408, "RPBE": -4.101}, {"member": "W", "note": "Its own record lists a doubt, and the adatom is only metastable on the surface. A rearranged structure has an adsorption energy of -9.85 eV in PBEsol.", "PBEsol": -6.754, "r²SCAN+rVV10": -5.766, "RPBE": -5.455}], "agreement": {"margin": 0.02, "all methods": {"on_each_member's_sign": {"agree": 5, "disagree": 0}, "on_each_pair's_order": {"agree": 10, "disagree": 0}}, "r²SCAN+rVV10 against PBEsol": {"on_each_member's_sign": {"agree": 5, "disagree": 0}, "on_each_pair's_order": {"agree": 10, "disagree": 0}, "mean_difference": 0.839, "mean_absolute_difference_as_percent_of_the_mean_size": 16.7, "mean_absolute_difference_in_changes_between_members_as_percent_of_their_mean_size": 31.9}, "RPBE against PBEsol": {"on_each_member's_sign": {"agree": 5, "disagree": 0}, "on_each_pair's_order": {"agree": 10, "disagree": 0}, "mean_difference": 1.21, "mean_absolute_difference_as_percent_of_the_mean_size": 24.1, "mean_absolute_difference_in_changes_between_members_as_percent_of_their_mean_size": 15.6}}}]}